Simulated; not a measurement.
{"formula": "RbCuMgS2", "space_group": "Cmme", "property": "electric field gradients and quadrupole couplings", "method": {"name": "r²SCAN+rVV10", "program": "dft", "known_error": "In our tests on 74 crystals, 83 quadrupole couplings of various elements lay typically 10% from the measured ones, and within 25% four times in five, though small ones can be far off."}, "notes": ["The gradients are for atoms at rest. Vzz is the tensor's principal value of largest size. A coupling is the size of eQVzz/h, for the isotope's tabulated quadrupole moment Q (Stone, IAEA, INDC(NDS)-0833, 2021).", "The remaining notes are on the crystal's structure and ground state.", "r²SCAN+rVV10 puts Cu's and Ag's filled d levels too high, so such a compound's gap is typically 0.6 to 1.1 eV too narrow, and can close."], "values": {"sites": {"Rb": {"Vzz_1e21_V_per_m2": 2.11, "asymmetry": 0.35, "isotope": "87Rb", "quadrupole_coupling_size_MHz": 6.81, "highest_NQR_line_MHz": 3.47}, "Cu": {"Vzz_1e21_V_per_m2": -11.3, "asymmetry": 0.36, "Vzz_axis": "towards a neighbouring S", "isotope": "63Cu", "quadrupole_coupling_size_MHz": 60.0, "highest_NQR_line_MHz": 30.6}, "Mg": {"Vzz_1e21_V_per_m2": 0.82, "asymmetry": 0.36, "isotope": "25Mg", "quadrupole_coupling_size_MHz": 3.96, "highest_NQR_line_MHz": 1.16}, "S": {"Vzz_1e21_V_per_m2": 2.96, "asymmetry": 0.43, "isotope": "33S", "quadrupole_coupling_size_MHz": 4.97, "highest_NQR_line_MHz": 2.56}}}, "structure": {"cell": {"a": 6.154, "b": 13.719, "c": 5.615}, "sites": [["Rb", "4g", 0, 0.25, 0.2308], ["Cu", "4c", 0, 0, 0], ["Mg", "4b", 0.25, 0, 0.5], ["S", "8m", 0, 0.1069, 0.7218]], "relaxed_in": "r²SCAN+rVV10", "starting_structure": "a calculated one from the Alexandria database"}, "ground_state": {"method": "r²SCAN+rVV10", "program": "dft", "energy_above_hull_meV_per_atom": 12, "magnetic_order": "none"}, "notes_on_the_results": {"notes": ["By Löwdin's projections, Cu's d orbitals hold 9.80 electrons, and dxy + dx²−y² − (dxz + dyz)/2 − dz² is +0.16, with z along the axis of Vzz. These counts move charge from anions to cations, so they compare only between sites with like neighbours, and to about 0.03 electron. A positive imbalance makes Vzz more positive, but uneven p orbitals, which aren't counted, often outweigh it.", "The remaining notes are on the crystal's structure and ground state.", "The crystal's relaxation began in space group P2/c with 10 atoms in the primitive cell, and ended within 0.03 Å of the higher symmetry of space group Cmme."]}, "run_times": {"this_property": ["r²SCAN+rVV10 single point with electric field gradients (10 atoms, 160 k-points): 15 s on 4 vCPUs (AMD EPYC).", "r²SCAN+rVV10 single point (10 atoms, 160 k-points): 18 s on 4 vCPUs (AMD EPYC).", "Together these used 2.2 vCPU-minutes."]}}